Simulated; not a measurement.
{"formula": "Ga3O3(AsO4)", "space_group": "R3m", "property": "effective masses", "method": {"name": "r²SCAN without spin–orbit coupling or phonons, as the bare bands' conductivity masses, averaged over each edge's carriers at 300 K", "program": "The DFT code and BoltzTraP2 26.3.1", "known_error": "We have no test on bands as narrow as its holes', whose masses depend strongly on the functional, and whose real carriers often hop as small polarons, while in our tests the electrons' masses of 12 semiconductors were 8% off HSE06's."}, "notes": ["A carrier's mass is the harmonic mean over directions.", "The distance to the next band is the least at one k-point, among the states within 0.1 eV of the edge.", "Coordinates of k are in the reciprocal axes of the conventional cell.", "The remaining notes are on the crystal's structure and ground state.", "The gap in r²SCAN is typically 20 to 30% too narrow, by our tests."], "values": {"electron_mass_mₑ": 0.31, "electron_density_of_states_mass_mₑ": 0.3, "effective_density_of_conduction_states_at_300_K_per_cm3": 4.2e+18, "conduction_bottom_at": "Γ", "distance_to_the_next_conduction_band_eV": 3.49, "hole_mass_mₑ": 5.6, "hole_masses_by_direction_mₑ": {"in the ab plane": 5.2, "along c": 6.7}, "hole_density_of_states_mass_mₑ": 12, "effective_density_of_valence_states_at_300_K_per_cm3": 9.9e+20, "valence_top_at": "zone-boundary point k = (0.5, 0, 0.5)", "distance_to_the_next_valence_band_eV": 0.0}, "structure": {"cell": {"a": 8.02, "c": 6.842}, "sites": [["Ga", "9b", 0.1281, 0.8719, 0], ["As", "3a", 0, 0, 0.5887], ["O", "3a", 0, 0, 0.8407], ["O", "9b", 0.2064, 0.7936, 0.7751], ["O", "9b", 0.2168, 0.7832, 0.2048]], "relaxed_in": "r²SCAN", "starting_structure": "a calculated one, made by putting other elements into a structure from the Materials Project or the Crystallography Open Database and relaxing it with the learned potential PET-OMat"}, "ground_state": {"method": "r²SCAN", "program": "dft", "energy_above_hull_meV_per_atom": 16, "magnetic_order": "none"}, "run_times": {"this_property": ["r²SCAN single point with band energies, 2 runs (11 atoms, 100 k-points): 10 s (bands at 31 k-points) and 16 s (bands at 55 k-points) on 4 vCPUs (AMD EPYC).", "r²SCAN single point with band energies, 4 runs (11 atoms, 100 k-points): from 11 s (bands at 190 k-points) to 17 s (bands at 320 k-points) on 16 vCPUs (AMD EPYC), summing to 58 s.", "BoltzTraP2, band interpolation and Boltzmann transport (11 atoms, 4 bands, 513 irreducible k-points): 26 s on 4 vCPUs (Intel Xeon).", "Together these used 19 vCPU-minutes."]}}